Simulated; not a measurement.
{"property": "binding energies and charge levels of a defect pair", "host": "α-Al₂O₃", "formula": "Al2O3", "space_group": "R-3c", "defect": "C on a site of O next to C on a site of O", "symbol": "C_O–C_O", "method": "The defects' values and the gaps are calculated by DFT, and not measured. The main ones are the hybrid HSE06's, with PBE0's and r²SCAN's beside them where those were obtained. The program is the DFT code, a plane-wave PAW code, at 420 eV, with one mean-value k-point in each supercell. In every functional the cell is held at r²SCAN's lattice, and the host's sites and the distances between them are r²SCAN's. At each charge r²SCAN relaxed many starts in the small cell (sites, bonds made or broken, spins and random moves), and the best of those in the main cell. HSE06 then relaxed the best few at the charges that might be stable, with further starts where a carrier might settle on one atom. PBE0, whose gap is wider, relaxed HSE06's lowest states again. Charged cells have Kumagai and Oba's correction (Phys. Rev. B 89, 195205), by our own code, with the static permittivity. Band edges are the perfect crystal's in the same functional, a hybrid's from a coarse mesh plus r²SCAN's change to a fine one, and they aren't shifted to the measured gap. As a check of the size, r²SCAN's lowest structures were relaxed again in the large cell. There is no spin–orbit coupling, dispersion term or vibrational energy. Each run's spin is collinear and fixed. Open shells with no net spin were tried only on dangling bonds in a covalent crystal, or where some moments had turned over by themselves. Holes on separate anions were mostly tried only with parallel spins, so their net spin is undecided.", "known_error": "Against 60 measured levels of pairs, most of them in Si and none a deep one in an oxide, this method's HSE06 missed by 0.09 eV on average and by at most 0.42, so close levels or spins may be in the wrong order, and 14 of the 60 came out metastable or at or beyond a band's edge. Against 18 measured binding energies HSE06 missed by 0.21 eV on average and by at most 0.74, nearly always binding too strongly. Other functionals' values weren't checked against measurements. Levels in wide-gap oxides and nitrides are probably less sure, since they move with the share of exact exchange. The large cell moved about 95% of r²SCAN's levels and bindings by 0.09 eV or less, though it tends to move a layered host's further. Searching 61 defects again, with three times the random moves, found a lower state in HSE06 for 5 of them, by 0.2 to 0.5 eV, and at 7 of 183 stable charges.", "definitions": "The two parts are nearest neighbours of their kinds of site, and an interstitial lies beside its partner or on an atom beside it. A binding energy is the separate parts' energy less the pair's, so it's positive where they attract. At a fixed charge the parts share it in the cheapest way that their counted states allow, which may leave a hole (h⁺) or an electron (e⁻) to the crystal. At a given Fermi level each has its own stable charge, and electrons come and go at that level. A neutral defect is the lowest of its neutral state and its charged ones with their carriers given to the crystal, at the band's edge or self-trapped. Each charge has the lowest sites, shape and spin that were found for it, so a level may join states on unlike sites. Levels are thermodynamic. Stable charges, structures and unlabelled values are HSE06's. A level at or just beyond an edge is of a localised state, and may lie inside the real gap, above all where HSE06's is too narrow. Another functional's values are for the same charges, from its own valence band, and may lie outside its own gap. They're left out where no such state was obtained in it, or its lowest isn't counted. A state isn't counted if a carrier has over 30% of its weight spread on the far half of the atoms, so shallow, hydrogen-like levels are missing, and such a donor or acceptor shows as charged across the gap. Nor is one in which the host breaks down at an extreme charge, by joining its anions with more holes than the parts bring or by further atoms leaving their sites, though most that have a milder charge's shape do count, as do most pairs with v_O at +2. Such states weren't searched in full. A state's energy is its cell's less the perfect cell's, with its electrons exchanged at the valence band's top and no reservoir for its atoms. Its nearest atoms are in Å from its middle. An atom's moment is the spin in its share of the cell, which can be a neighbour's dangling bond's. A small v is a vacancy.", "notes_with_values_in_HSE06_unless_they_name_another_method": ["Some of these results are doubtful; see the notes after them."], "band_gap_eV": {"HSE06": 8.11, "PBE0": 8.86, "r2SCAN": 7.14}, "binding_energies": {"at_fixed_charge": [{"reaction": "C_O(+4) + C_O(+4) → C_O–C_O(+8)", "doubt": "Undecided, since in HSE06 it would move by +1.3 eV with the rearranged states that aren't counted.", "binding_eV": {"HSE06": -2.13, "PBE0": -2.11, "r2SCAN": -2.58, "r2SCAN_in_the_large_cell": -2.21}}, {"reaction": "C_O(+3) + C_O(+3) → C_O–C_O(+6)", "binding_eV": {"HSE06": 0.2, "PBE0": 0.21, "r2SCAN": -0.04, "r2SCAN_in_the_large_cell": 0.19}}, {"reaction": "C_O(+2) + C_O(+2) → C_O–C_O(+4)", "doubt": "Undecided, since in HSE06 it would move by +1.8 eV with the rearranged states that aren't counted.", "binding_eV": {"HSE06": 3.21, "PBE0": 3.21}}, {"reaction": "C_O(0) + C_O(+2) → C_O–C_O(+2)", "binding_eV": {"HSE06": 5.72, "PBE0": 5.72, "r2SCAN": 5.81, "r2SCAN_in_the_large_cell": 5.84}}, {"reaction": "C_O(0) + C_O(+1) → C_O–C_O(+1)", "binding_eV": {"HSE06": 4.99, "PBE0": 4.99, "r2SCAN": 4.89, "r2SCAN_in_the_large_cell": 4.91}}, {"reaction": "C_O(0) + C_O(0) → C_O–C_O(0)", "binding_eV": {"HSE06": 3.69, "PBE0": 3.69, "r2SCAN": 3.48, "r2SCAN_in_the_large_cell": 3.48}}, {"reaction": "C_O(-1) + C_O(0) → C_O–C_O(-1)", "binding_eV": {"HSE06": 2.65, "PBE0": 2.65, "r2SCAN": 2.45, "r2SCAN_in_the_large_cell": 2.44}}, {"reaction": "C_O(-1) + C_O(-1) → C_O–C_O(-2)", "binding_eV": {"HSE06": 1.11, "PBE0": 1.1, "r2SCAN": 0.91, "r2SCAN_in_the_large_cell": 0.93}}, {"reaction": "C_O(-2) + C_O(-2) → C_O–C_O(-4)", "binding_eV": {"HSE06": -0.28, "PBE0": -0.28, "r2SCAN": -0.24, "r2SCAN_in_the_large_cell": -0.22}}], "by_fermi_level_in_HSE06": [{"fermi_level": "the valence band's top", "reaction": "C_O(+6) + C_O(+6) + 4 e⁻ → C_O–C_O(+8)", "doubt": "Undecided, since in HSE06 it would move by +1.7 eV with the rearranged states that aren't counted.", "binding_eV": {"HSE06": -6.62}}, {"fermi_level": "mid-gap", "reaction": "C_O(-1) + C_O(-1) → C_O–C_O(+1) + 3 e⁻", "binding_eV": {"HSE06": 3.15}}, {"fermi_level": "the conduction band's bottom", "reaction": "C_O(-2) + C_O(-2) → C_O–C_O(-4)", "binding_eV": {"HSE06": -0.28}}], "between_neutral_defects_in_HSE06": {"binding_eV": {"HSE06": 3.69}, "with_their_carriers_in_the_crystal": []}}, "stable_charges_in_HSE06": [8, 6, 4, 2, 1, 0, -1, -2, -4], "charge_transition_levels": [{"transition": "(+8/+6)", "above_valence_band_eV": {"HSE06": 0.3, "PBE0": 0.69, "r2SCAN": -0.7, "r2SCAN_in_the_large_cell": -0.61}, "below_conduction_band_in_HSE06_eV": 7.8}, {"transition": "(+6/+4)", "above_valence_band_eV": {"HSE06": 0.8, "PBE0": 1.19}, "below_conduction_band_in_HSE06_eV": 7.3}, {"transition": "(+4/+2)", "above_valence_band_eV": {"HSE06": 1.57, "PBE0": 1.95}, "below_conduction_band_in_HSE06_eV": 6.54}, {"transition": "(+2/+1)", "above_valence_band_eV": {"HSE06": 3.58, "PBE0": 3.96, "r2SCAN": 2.76, "r2SCAN_in_the_large_cell": 2.78}, "below_conduction_band_in_HSE06_eV": 4.53}, {"transition": "(+1/0)", "above_valence_band_eV": {"HSE06": 4.1, "PBE0": 4.49, "r2SCAN": 3.28, "r2SCAN_in_the_large_cell": 3.3}, "below_conduction_band_in_HSE06_eV": 4.0}, {"transition": "(0/-1)", "above_valence_band_eV": {"HSE06": 4.8, "PBE0": 5.18, "r2SCAN": 4.07, "r2SCAN_in_the_large_cell": 4.07}, "below_conduction_band_in_HSE06_eV": 3.31}, {"transition": "(-1/-2)", "above_valence_band_eV": {"HSE06": 5.3, "PBE0": 5.69, "r2SCAN": 4.57, "r2SCAN_in_the_large_cell": 4.55}, "below_conduction_band_in_HSE06_eV": 2.81}, {"transition": "(-2/-4)", "above_valence_band_eV": {"HSE06": 6.08, "PBE0": 6.46, "r2SCAN": 5.34, "r2SCAN_in_the_large_cell": 5.34}, "below_conduction_band_in_HSE06_eV": 2.03}], "levels_of_metastable_charges_between": [{"transition": "(+8/+7)", "above_valence_band_eV": {"HSE06": 1.3, "r2SCAN": 0.2}, "below_conduction_band_in_HSE06_eV": 6.81}, {"transition": "(+6/+5)", "above_valence_band_eV": {"HSE06": 1.42, "r2SCAN": 0.31}, "below_conduction_band_in_HSE06_eV": 6.69}, {"transition": "(+5/+4)", "above_valence_band_eV": {"HSE06": 0.19}, "below_conduction_band_in_HSE06_eV": 7.92}, {"transition": "(+4/+3)", "above_valence_band_eV": {"HSE06": 2.42}, "below_conduction_band_in_HSE06_eV": 5.69}, {"transition": "(+3/+2)", "above_valence_band_eV": {"HSE06": 0.72, "r2SCAN": -0.11}, "below_conduction_band_in_HSE06_eV": 7.39}, {"transition": "(-2/-3)", "above_valence_band_eV": {"HSE06": 6.26, "r2SCAN": 5.4}, "below_conduction_band_in_HSE06_eV": 1.84}, {"transition": "(-3/-4)", "above_valence_band_eV": {"HSE06": 5.89, "r2SCAN": 5.27}, "below_conduction_band_in_HSE06_eV": 2.22}], "parts_alone": {"C_O": {"stable_charges_in_HSE06": [6, 4, 3, 2, 0, -1, -2], "charge_transition_levels": [{"transition": "(+6/+4)", "above_valence_band_eV": {"HSE06": 1.12, "PBE0": 1.51, "r2SCAN": 0.09, "r2SCAN_in_the_large_cell": 0.1}, "below_conduction_band_in_HSE06_eV": 6.98}, {"transition": "(+4/+3)", "above_valence_band_eV": {"HSE06": 1.47, "PBE0": 1.85, "r2SCAN": 0.57, "r2SCAN_in_the_large_cell": 0.58}, "below_conduction_band_in_HSE06_eV": 6.64}, {"transition": "(+3/+2)", "above_valence_band_eV": {"HSE06": 2.31, "PBE0": 2.7, "r2SCAN": 1.52, "r2SCAN_in_the_large_cell": 1.52}, "below_conduction_band_in_HSE06_eV": 5.8}, {"transition": "(+2/0)", "above_valence_band_eV": {"HSE06": 2.83, "PBE0": 3.21, "r2SCAN": 1.86, "r2SCAN_in_the_large_cell": 1.86}, "below_conduction_band_in_HSE06_eV": 5.28}, {"transition": "(0/-1)", "above_valence_band_eV": {"HSE06": 3.75, "PBE0": 4.14, "r2SCAN": 3.03, "r2SCAN_in_the_large_cell": 3.03}, "below_conduction_band_in_HSE06_eV": 4.35}, {"transition": "(-1/-2)", "above_valence_band_eV": {"HSE06": 5.39, "PBE0": 5.78, "r2SCAN": 4.77, "r2SCAN_in_the_large_cell": 4.76}, "below_conduction_band_in_HSE06_eV": 2.72}], "levels_of_metastable_charges_between": [{"transition": "(+6/+5)", "above_valence_band_eV": {"HSE06": 1.87, "r2SCAN": 0.78}, "below_conduction_band_in_HSE06_eV": 6.23}, {"transition": "(+5/+4)", "above_valence_band_eV": {"HSE06": 0.38, "r2SCAN": -0.59}, "below_conduction_band_in_HSE06_eV": 7.73}, {"transition": "(+2/+1)", "above_valence_band_eV": {"HSE06": 2.85, "PBE0": 3.23, "r2SCAN": 1.84, "r2SCAN_in_the_large_cell": 1.85}, "below_conduction_band_in_HSE06_eV": 5.26}, {"transition": "(+1/0)", "above_valence_band_eV": {"HSE06": 2.81, "PBE0": 3.19, "r2SCAN": 1.87, "r2SCAN_in_the_large_cell": 1.87}, "below_conduction_band_in_HSE06_eV": 5.3}]}}, "states": [{"method": "HSE06", "charge": 8, "stable_for_fermi_levels_eV": [0.0, 0.3], "net_spin_μB": 0, "structure": "One C lies between the sites, with 3 O at 1.37 to 1.42 Å and 1 C at 1.46 Å. One C lies between the sites, with 2 O at 1.39 to 1.44 Å, 1 C at 1.46 Å and 1 Al at 1.92 Å. A 4-fold site of O is empty, 2.37 Å from the C and 1.53 Å from the C. A 4-fold site of O is empty, 3.86 Å from the C and 2.43 Å from the C. The two empty sites are 2.53 Å apart. Those two atoms are 1.46 Å apart. Of the host's other atoms, these have drawn apart: Al–O from 1.86 to 2.74 Å, O–Al from 1.97 to 2.62 Å and O–Al from 1.97 to 2.86 Å.", "energy_eV": {"HSE06": 630.501}, "of_which_Kumagai_Oba_correction_eV": 10.379, "nearest_atoms": ["C 1.15 1.21 0.74", "C 0.50 0.07 0.10", "O 1.67 2.00 -0.25", "O -0.15 -0.77 1.00", "O 0.25 1.93 1.52", "O 2.17 0.76 1.62", "O 1.60 -0.75 -0.35", "Al 0.78 0.73 -1.68", "Al -1.70 2.37 0.48", "Al 1.03 -2.25 0.60", "Al -1.67 -3.65 -1.43", "O -2.68 -0.62 -0.51", "Al -1.93 -0.58 1.10", "Al 0.87 0.82 2.98", "Al -1.76 -0.68 -2.14", "Al 0.93 3.69 0.91", "Al 3.44 2.18 0.40", "O -2.20 1.01 1.72", "O -0.03 -0.61 -2.56"], "next_state_found": {"method": "HSE06", "higher_by_eV": {"HSE06": 0.38}, "net_spin_μB": 0, "structure": "One C lies between the sites, with 2 O at 1.42 to 1.44 Å, 1 C at 1.47 Å and 1 Al at 2.06 Å. One C lies between the sites, with 3 O at 1.36 to 1.40 Å, 1 C at 1.47 Å and 1 Al at 2.26 Å. A 4-fold site of O is empty, 1.64 Å from the C and 2.35 Å from the C. A 4-fold site of O is empty, 4.04 Å from the C and 2.57 Å from the C. The two empty sites are 4.62 Å apart. Those two atoms are 1.47 Å apart. Of the host's other atoms, these have drawn apart: Al–O from 1.97 to 2.68 Å."}}, {"method": "HSE06", "charge": 7, "stable_for_fermi_levels_eV": null, "net_spin_μB": 1, "structure": "One C lies between the sites, with 1 O at 1.37 Å, 1 C at 1.44 Å and 1 Al at 1.98 Å. One C lies between the sites, with 3 O at 1.36 to 1.42 Å and 1 C at 1.44 Å. A 4-fold site of O is empty, 1.62 Å from the C and 2.33 Å from the C. A 4-fold site of O is empty, 1.55 Å from the C and 2.43 Å from the C. The two empty sites are 2.87 Å apart. Those two atoms are 1.44 Å apart. Of the host's other atoms, these have drawn apart: O–Al from 1.97 to 2.61 Å and O–Al from 1.97 to 2.62 Å. Its largest moments, in μB, are 0.60 on C and 0.14 on O.", "energy_eV": {"HSE06": 631.802}, "of_which_Kumagai_Oba_correction_eV": 8.086}, {"method": "HSE06", "charge": 6, "stable_for_fermi_levels_eV": [0.3, 0.8], "net_spin_μB": 0, "structure": "One C lies between the sites, with 1 C at 1.35 Å, 1 O at 1.43 Å and 2 Al at 1.93 to 2.27 Å. One C lies between the sites, with 2 O at 1.32 to 1.33 Å, 1 C at 1.35 Å and 1 Al at 2.23 Å. A 4-fold site of O is empty, 1.58 Å from the C and 1.97 Å from the C. A 4-fold site of O is empty, 1.38 Å from the C and 1.99 Å from the C. The two empty sites are 2.87 Å apart. Those two atoms are 1.35 Å apart. Of the host's other atoms, these have drawn apart: O–Al from 1.97 to 2.70 Å, O–Al from 1.97 to 2.59 Å and Al–O from 1.97 to 2.74 Å.", "energy_eV": {"HSE06": 631.109}, "of_which_Kumagai_Oba_correction_eV": 5.986, "nearest_atoms": ["C -0.17 -0.07 -0.37", "C 0.89 -0.03 0.48", "O 2.10 0.02 -0.04", "O 0.70 0.16 1.78", "O 0.28 0.15 -1.71", "Al -1.64 0.07 0.87", "Al -1.28 -2.73 -1.49", "Al -1.22 -2.78 1.38", "Al 1.43 -1.50 -1.11", "Al -1.39 3.06 -1.04", "Al 1.31 1.73 -1.56", "O 1.78 2.58 -0.01", "Al 1.53 1.88 1.67", "O -2.53 -2.54 -0.03", "O -0.44 -3.76 -0.08", "O -1.83 -1.17 2.12", "O 0.42 -2.45 -2.23"], "next_state_found": {"method": "HSE06", "higher_by_eV": {"HSE06": 0.09}, "net_spin_μB": 0, "structure": "One C lies between the sites, with 3 O at 1.40 to 1.42 Å, 1 C at 1.45 Å and 1 Al at 2.22 Å. One C lies between the sites, with 1 C at 1.45 Å, 1 O at 1.53 Å and 2 Al at 2.06 to 2.15 Å. A 4-fold site of O is empty, 2.33 Å from the C and 1.54 Å from the C. A 4-fold site of O is empty, 2.24 Å from the C and 1.64 Å from the C. The two empty sites are 2.73 Å apart. Those two atoms are 1.45 Å apart."}}, {"method": "HSE06", "charge": 5, "stable_for_fermi_levels_eV": null, "net_spin_μB": 1, "structure": "One C lies 0.52 Å from a 4-fold site of O, with 1 C at 1.36 Å, 3 Al at 1.93 to 2.46 Å and 3 O at 2.35 to 2.45 Å. One C lies between the sites, with 2 O at 1.32 Å, 1 C at 1.36 Å and 1 Al at 2.25 Å. A 4-fold site of O is empty, 2.40 Å from the C and 2.11 Å from the C. Those two atoms are 1.36 Å apart. Of the host's other atoms, these have drawn apart: O–Al from 1.97 to 2.62 Å. Its largest moments, in μB, are 0.54 on C, 0.14 on O and 0.10 on C.", "energy_eV": {"HSE06": 632.529}, "of_which_Kumagai_Oba_correction_eV": 4.186}, {"method": "HSE06", "charge": 4, "stable_for_fermi_levels_eV": [0.8, 1.57], "net_spin_μB": 0, "structure": "One C lies 0.34 Å from a 4-fold site of O, with 1 C at 1.32 Å, 4 Al at 1.93 to 2.33 Å and 2 O at 2.39 to 2.41 Å. One C lies between the sites, with 1 C at 1.32 Å, 2 O at 1.37 to 1.39 Å and 1 Al at 2.21 Å. A 4-fold site of O is empty, 2.62 Å from the C and 2.14 Å from the C. Those two atoms are 1.32 Å apart.", "energy_eV": {"HSE06": 632.718}, "of_which_Kumagai_Oba_correction_eV": 2.7, "nearest_atoms": ["C -0.29 -1.14 -0.14", "C 0.59 -0.34 0.43", "O 0.52 0.18 1.70", "O 1.74 0.12 -0.17", "Al -1.67 -0.10 0.73", "Al 1.23 -1.42 -1.38", "Al -1.39 3.06 -1.29", "Al 1.24 1.56 -1.88", "Al -1.21 -2.71 1.11", "Al -1.22 -2.66 -1.64", "O 1.75 2.61 -0.32", "Al 1.45 1.75 1.26"], "next_state_found": {"method": "HSE06", "higher_by_eV": {"HSE06": 0.57}, "net_spin_μB": 0, "structure": "One C lies on a 4-fold site of O, with 1 C at 1.24 Å, 4 Al at 2.00 to 2.29 Å and 1 O at 2.47 Å. One C lies between the sites, with 1 C at 1.24 Å, 1 O at 1.25 Å and 1 Al at 2.11 Å. A 4-fold site of O is empty, 2.59 Å from the C and 2.26 Å from the C. Those two atoms are 1.24 Å apart. Of the host's other atoms, these have drawn apart: Al–O from 1.97 to 2.62 Å."}}, {"method": "HSE06", "charge": 3, "stable_for_fermi_levels_eV": null, "net_spin_μB": 1, "structure": "One C lies 0.59 Å from a 4-fold site of O, with 1 C at 1.31 Å, 3 Al at 2.02 to 2.14 Å and 3 O at 2.34 to 2.55 Å. One C lies between the sites, with 1 C at 1.31 Å, 1 O at 1.44 Å and 2 Al at 2.19 to 2.27 Å. A 4-fold site of O is empty, 2.21 Å from the C and 1.40 Å from the C. Those two atoms are 1.31 Å apart. Its largest moments, in μB, are 0.51 on C.", "energy_eV": {"HSE06": 635.134}, "of_which_Kumagai_Oba_correction_eV": 1.543}, {"method": "HSE06", "charge": 2, "stable_for_fermi_levels_eV": [1.57, 3.58], "net_spin_μB": 0, "structure": "One C lies 0.37 Å from a 4-fold site of O, with 1 C at 1.25 Å and 4 Al at 2.01 to 2.33 Å. One C lies between the sites, with 1 C at 1.25 Å, 5 Al at 2.07 to 2.57 Å and 4 O at 2.38 to 2.64 Å. A 4-fold site of O is empty, 2.39 Å from the C and 1.22 Å from the C. Those two atoms are 1.25 Å apart.", "energy_eV": {"HSE06": 635.853}, "of_which_Kumagai_Oba_correction_eV": 0.705, "nearest_atoms": ["C 0.34 0.62 0.97", "C -0.18 0.10 -0.03", "Al -1.27 0.63 2.18", "Al -1.17 0.80 -1.86", "Al 1.51 -1.00 0.43", "Al -1.22 -2.25 0.06", "Al 1.36 2.06 -0.23", "Al 1.45 -0.68 -2.40", "Al 1.28 2.06 2.55", "O -0.35 2.25 -1.04", "O -1.90 -0.92 1.28", "O 2.06 0.50 -1.02", "O 2.02 -1.98 -0.97", "O 0.37 0.65 -3.06"], "next_state_found": {"method": "HSE06", "higher_by_eV": {"HSE06": 0.15}, "net_spin_μB": 0, "structure": "One C lies between the sites, with 1 C at 1.24 Å, 5 Al at 2.09 to 2.62 Å and 4 O at 2.31 to 2.63 Å. One C lies 0.34 Å from a 4-fold site of O, with 1 C at 1.24 Å, 4 Al at 2.04 to 2.30 Å and 2 O at 2.52 to 2.61 Å. A 4-fold site of O is empty, 1.29 Å from the C and 2.42 Å from the C. Those two atoms are 1.24 Å apart."}}, {"method": "HSE06", "charge": 1, "stable_for_fermi_levels_eV": [3.58, 4.1], "net_spin_μB": 1, "structure": "One C lies 0.81 Å from a 4-fold site of O, with 1 C at 1.32 Å, 3 Al at 2.02 to 2.09 Å and 2 O at 2.48 to 2.57 Å. One C lies 0.70 Å from a 4-fold site of O, with 1 C at 1.32 Å, 4 Al at 2.03 to 2.58 Å and 3 O at 2.52 to 2.63 Å. Those two atoms are 1.32 Å apart. Its largest moments, in μB, are 0.34 on C and 0.28 on C.", "energy_eV": {"HSE06": 639.431}, "of_which_Kumagai_Oba_correction_eV": 0.176, "nearest_atoms": ["C 0.20 0.39 0.49", "C -0.20 -0.39 -0.49", "Al 1.50 -1.15 0.39", "Al -1.07 0.70 -1.97", "Al -1.16 0.50 2.01", "Al 1.37 1.91 -0.34", "Al -1.12 -2.24 -0.09", "O -0.31 2.19 -1.15", "O -1.91 -1.02 1.25", "O 2.17 0.47 -1.17", "Al 1.45 -0.72 -2.44"], "next_state_found": {"method": "HSE06", "higher_by_eV": {"HSE06": 0.59}, "net_spin_μB": 1, "structure": "One C lies 0.39 Å from a 4-fold site of O, with 1 C at 1.34 Å, 4 Al at 2.00 to 2.19 Å and 2 O at 2.58 to 2.60 Å. One C lies 0.83 Å from a 4-fold site of O, with 1 C at 1.34 Å, 3 Al at 1.96 to 2.07 Å and 3 O at 2.47 to 2.54 Å. Those two atoms are 1.34 Å apart. Its largest moments, in μB, are 0.48 on C and 0.20 on C."}}, {"method": "HSE06", "charge": 0, "stable_for_fermi_levels_eV": [4.1, 4.8], "net_spin_μB": 2, "structure": "One C lies 0.77 Å from a 4-fold site of O, with 1 C at 1.43 Å and 3 Al at 1.94 to 2.06 Å. One C lies 0.58 Å from a 4-fold site of O, with 1 C at 1.43 Å and 4 Al at 1.97 to 2.33 Å. Those two atoms are 1.43 Å apart. Its largest moments, in μB, are 0.69 on C, 0.59 on C and 0.10 on Al.", "energy_eV": {"HSE06": 643.534}, "of_which_Kumagai_Oba_correction_eV": 0, "nearest_atoms": ["C 0.18 0.40 0.56", "C -0.18 -0.40 -0.56", "Al 1.42 -1.07 0.40", "Al -1.14 0.70 -1.86", "Al -1.20 0.55 1.98", "Al -1.14 -2.15 -0.09", "Al 1.30 1.91 -0.28", "Al 1.34 -0.67 -2.31", "O -0.38 2.22 -1.10", "O 2.16 0.52 -1.13"], "next_state_found": {"method": "HSE06", "higher_by_eV": {"HSE06": 0.25}, "net_spin_μB": 0, "structure": "One C lies 0.80 Å from a 4-fold site of O, with 1 C at 1.42 Å, 3 Al at 2.00 to 2.01 Å and 2 O at 2.49 to 2.58 Å. One C lies 0.58 Å from a 4-fold site of O, with 1 C at 1.42 Å and 4 Al at 2.00 to 2.34 Å. Those two atoms are 1.42 Å apart."}}, {"method": "HSE06", "charge": -1, "stable_for_fermi_levels_eV": [4.8, 5.3], "net_spin_μB": 1, "structure": "One C lies 0.71 Å from a 4-fold site of O, with 1 C at 1.59 Å, 3 Al at 1.94 to 1.99 Å and 1 O at 2.51 Å. One C lies 0.46 Å from a 4-fold site of O, with 1 C at 1.59 Å and 4 Al at 1.92 to 2.13 Å. Those two atoms are 1.59 Å apart. Its largest moments, in μB, are 0.52 on C, 0.17 on C and 0.10 on Al.", "energy_eV": {"HSE06": 648.329}, "of_which_Kumagai_Oba_correction_eV": 0.177, "nearest_atoms": ["C -0.33 -0.38 0.62", "C 0.33 0.38 -0.62", "Al -1.17 0.66 -1.80", "Al 1.59 -0.67 0.40", "Al -1.07 0.78 1.97", "Al 1.22 2.05 -0.09", "Al -0.99 -2.05 -0.25", "Al 1.16 -0.76 -2.21", "O -2.14 -0.76 -1.08", "O 0.60 -2.16 -1.09"], "next_state_found": {"method": "HSE06", "higher_by_eV": {"HSE06": 0.48}, "net_spin_μB": 1, "structure": "One C lies 0.47 Å from a 4-fold site of O, with 1 C at 1.62 Å and 4 Al at 1.91 to 2.02 Å. One C lies 0.46 Å from a 4-fold site of O, with 1 C at 1.62 Å and 4 Al at 1.93 to 2.10 Å. Those two atoms are 1.62 Å apart. Its largest moments, in μB, are 0.55 on C and 0.16 on C."}}, {"method": "HSE06", "charge": -2, "stable_for_fermi_levels_eV": [5.3, 6.08], "net_spin_μB": 0, "structure": "One C lies 0.45 Å from a 4-fold site of O, with 1 C at 1.85 Å and 4 Al at 1.86 to 2.22 Å. One C lies 0.44 Å from a 4-fold site of O, with 1 C at 1.85 Å and 4 Al at 1.89 to 2.06 Å. Those two atoms are 1.85 Å apart.", "energy_eV": {"HSE06": 653.63}, "of_which_Kumagai_Oba_correction_eV": 0.694, "nearest_atoms": ["C -0.31 -0.47 0.74", "C 0.31 0.47 -0.74", "Al 1.51 -0.55 0.38", "Al -1.18 0.76 -1.85", "Al -1.09 0.85 1.86", "Al -1.01 -1.91 -0.35", "Al 1.20 2.11 -0.18", "Al 1.14 -0.67 -2.25", "Al -1.09 -1.88 2.26"], "next_state_found": {"method": "HSE06", "higher_by_eV": {"HSE06": 0.92}, "net_spin_μB": 0, "structure": "One Al lies between the sites, with 3 O at 1.80 to 1.82 Å and 2 C at 2.02 to 2.04 Å. One C lies 0.43 Å from a 4-fold site of O, with 5 Al at 1.89 to 2.08 Å and 1 C at 2.04 Å. One C lies 0.43 Å from a 4-fold site of O, with 5 Al at 1.91 to 2.26 Å and 1 C at 2.04 Å. A 6-fold site of Al is empty, 1.29 Å from the Al, 3.18 Å from the C and 3.16 Å from the C."}}, {"method": "HSE06", "charge": -3, "stable_for_fermi_levels_eV": null, "net_spin_μB": 1, "structure": "One Al lies between the sites, with 3 O at 1.82 to 1.87 Å and 2 C at 2.04 to 2.09 Å. One C lies on a 4-fold site of O, with 5 Al at 1.92 to 2.09 Å. One C lies on a 4-fold site of O, with 5 Al at 1.91 to 2.04 Å. A 6-fold site of Al is empty, 1.52 Å from the Al, 3.34 Å from the C and 3.31 Å from the C. Its largest moments, in μB, are 0.42 on C and 0.32 on C.", "energy_eV": {"HSE06": 659.892}, "of_which_Kumagai_Oba_correction_eV": 1.491}, {"method": "HSE06", "charge": -4, "stable_for_fermi_levels_eV": [6.08, 8.11], "net_spin_μB": 0, "structure": "One Al lies between the sites, with 4 O at 1.83 to 2.37 Å and 2 C at 2.04 Å. One C lies on a 4-fold site of O, with 5 Al at 1.89 to 2.04 Å. One C lies on a 4-fold site of O, with 5 Al at 1.85 to 2.04 Å. A 6-fold site of Al is empty, 1.62 Å from the Al, 3.35 Å from the C and 3.37 Å from the C.", "energy_eV": {"HSE06": 665.783}, "of_which_Kumagai_Oba_correction_eV": 2.674, "nearest_atoms": ["Al -0.28 0.02 -0.27", "C 0.26 -1.43 1.06", "C 0.45 1.38 1.08", "O 1.35 -0.07 -1.10", "Al -0.47 2.80 0.34", "O -1.23 1.51 -1.02", "Al 2.01 -1.31 0.35", "O -1.42 -1.34 -1.00", "Al -0.36 0.02 2.14", "Al -0.36 -2.72 -0.20", "Al -0.45 -2.64 2.38", "Al 1.93 1.47 -0.19", "Al 1.89 1.35 2.39", "O 0.34 1.37 -3.33", "O -1.99 0.03 -3.33", "O 0.35 -1.32 -3.33", "O -2.19 0.14 1.12", "Al -0.43 0.02 -4.32"]}], "search": {"charges_tried": [-6, -5, -4, -3, -2, -1, 0, 1, 2, 3, 4, 5, 6, 7, 8], "r2SCAN_relaxations_in_the_small_cell": 809, "r2SCAN_relaxations_in_the_main_cell": 97, "HSE06_relaxations": 46}, "host_crystal": {"lattice": "relaxed in r²SCAN", "primitive_cell_Å": ["-4.7587 0.0000 0.0000", "2.3794 -4.1212 0.0000", "-2.3794 1.3737 4.3315"], "atoms_Å": ["Al -4.7587 0.0000 1.9243", "Al 0.0000 -2.7474 2.4072", "Al -2.3794 -1.3737 0.2415", "Al -2.3794 -1.3737 4.0901", "O -3.3008 0.0000 3.2487", "O -1.4579 -2.7474 1.0829", "O -3.1083 -2.8586 3.2487", "O -1.6504 0.1112 1.0829", "O -0.7289 -1.2626 3.2487", "O -4.0298 -1.4849 1.0829"], "static_permittivity_in_r2SCAN_xx_yy_zz": [9.3, 9.3, 11.3], "supercells": {"small": {"atoms": 80, "nearest_image_Å": 9.5}, "main": {"atoms": 190, "nearest_image_Å": 12.7, "matrix": [[-2, -3, -1], [0, 2, -1], [3, 0, -1]], "k_point": [0.23, -0.23, -0.25]}, "large": {"atoms": 380, "nearest_image_Å": 16.1}}}, "notes_on_the_results": {"notes_with_values_in_HSE06_unless_they_name_another_method": ["C_O–C_O(+8) moves, in r²SCAN, by -0.41 eV in the large cell, so its energy isn't converged with the size.", "C_O–C_O(+8) has a charge correction of 10.4 eV, so its energy is less sure.", "C_O–C_O(+8) fits a point charge poorly, so its correction may be off by 0.5 eV, by a rough estimate.", "C_O–C_O(+6) moves, in r²SCAN, by -0.24 eV in the large cell, so its energy isn't converged with the size.", "C_O–C_O(+6) has a charge correction of 6.0 eV, so its energy is less sure.", "C_O–C_O(+6) fits a point charge poorly, so its correction may be off by 0.3 eV, by a rough estimate.", "C_O–C_O(+4) has a charge correction of 2.7 eV, so its energy is less sure.", "C_O–C_O(-4) has a charge correction of 2.7 eV, so its energy is less sure.", "C_O–C_O(+4) has a state in which atoms of the host have joined or left their sites, which isn't counted, whether the host or a guest holds the further holes. It would lie under the less positive charges for a Fermi level below 2.49 eV. The state that is given lies 1.85 eV above it.", "C_O–C_O(+8) has a state in which atoms of the host have joined or left their sites, which isn't counted, whether the host or a guest holds the further holes. It would lie under the less positive charges for a Fermi level below 0.97 eV. The state that is given lies 1.65 eV above it.", "C_O(+6) has a charge correction of 5.9 eV, so its energy is less sure.", "C_O(+6) fits a point charge poorly, so its correction may be off by 0.3 eV, by a rough estimate.", "C_O(+4) has a charge correction of 2.7 eV, so its energy is less sure.", "C_O(+5) has a state in which atoms of the host have joined or left their sites, which isn't counted, whether the host or a guest holds the further holes. It would lie under the less positive charges for a Fermi level below 1.64 eV.", "The search of C_O–C_O went no further than +8, its own limit, though its parts alone reach +12 in all, so near the valence band a level may be missing and the binding too weak."]}, "run_times": ["search of many r²SCAN relaxations, four at a time, in the small cell, 17 runs (80 atoms): 269 to 993 s each on 16 vCPUs (AMD EPYC).", "r²SCAN relaxation, in the main cell, 98 runs: 32 to 193 s each on 8 vCPUs (AMD EPYC, Intel Xeon).", "HSE06 band edges, in the primitive cell (10 atoms): 9 s on 32 vCPUs (AMD EPYC).", "r²SCAN band edges, in the primitive cell, 2 runs (10 atoms): 8 to 29 s each on 32 vCPUs (AMD EPYC).", "HSE06 relaxation, in the main cell, 47 runs: 5 to 13 s each on one H100.", "r²SCAN relaxation, in the large cell: 32 s on 32 vCPUs (AMD EPYC).", "r²SCAN relaxation, in the large cell, 9 runs: 5 to 8 s each on one H100.", "PBE0 relaxation, in the main cell, 10 runs: 5 to 8 s each on one H100.", "PBE0 band edges, in the primitive cell (10 atoms): 10 s on 32 vCPUs (AMD EPYC)."]}